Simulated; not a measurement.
{"fragment": "CH2CC", "formula": "C3H2", "face": "Cu(111)", "about": "Part of a network of reactions for the thermal atomic layer deposition of Cu on itself. The slab was cut from the crystal at rev-vdW-DF2's lattice (a = 3.608 Å), and is 6.2 Å thick, with its lowest 50% of atoms held. In rev-vdW-DF2's tests of this slab with Cl, CO and an adatom, a finer k-mesh than the energies' moved an energy of adsorption by up to 0.02 eV (1.4%), a wider cell (where the site was the same) by 0.03 eV (2.2%), and more held layers by 0.04 eV (3.0%), where the percentages are of those energies' mean size.", "method": "Plane-wave PAW DFT. rev-vdW-DF2 made the structures and vibrations, from starts that learned potentials proposed, and r²SCAN+rVV10, optB88-vdW and RPBE are single points on those structures. optB88-vdW is close kin to rev-vdW-DF2, so their agreement shows little, and RPBE has no dispersion, so it binds large fragments too weakly. A star marks what is adsorbed. Each fragment is alone in its cell on a clean face, where a film that grows is crowded and rough. Energies are electronic, with no zero-point energy unless they say so. The slab is Cu64, with its lowest 32 atoms held, in a cell of 0.90 nm² by 25 Å, with a dipole correction. Its k-mesh is 2×2 shifted for structures and 4×4 shifted for energies, which are extrapolated from a Gaussian smearing of 0.2 eV. Each energy had a search for lower electronic states. rev-vdW-DF2's also tested for a magnet, and the other methods have spin only where it found one. Free molecules and solids were relaxed in rev-vdW-DF2 too, in cells and meshes of their own, and each method has one cutoff for them and the slab. Atoms count as bonded within 1.22 times the sum of their covalent radii plus 0.1 Å, and hollows of different stacking aren't told apart. Wavenumbers are with the slab held still, so by the reduced mass the stretch of a bond to one of its atoms is too low, by up to about half where that atom is much the lighter.", "search": "The learned potential PET-MAD relaxed 112 starts, which were made by docking it at random sites. It then tried 64 changes to the lowest. Another learned potential relaxed 144 more starts. DFT relaxed 3 of the proposed structures.", "known_errors": ["Against 9 binding energies of H, O and small molecules on Ru, Rh and Ir, derived from measurements, the mean absolute error was 0.33 eV (29% of the mean size) in rev-vdW-DF2, 0.49 (43%) in r²SCAN+rVV10, 0.33 (29%) in optB88-vdW and 0.29 (25%) in RPBE. In rev-vdW-DF2, all of them were too strong. RPBE's error is mostly that of NH₃ and two alkanes, which it binds too weakly or not at all. In rev-vdW-DF2, 7 differences between them of over 0.2 eV (0.61 on average) were 25% off, and 100% had the right sign. So rev-vdW-DF2 missed our pass mark (0.2 eV and 25%, with differences under 50% off and 85% right in sign). Trends between faces are barely tested. No measured case had a halogen, a precursor or a large ligand, or was on Mo or a compound.", "A random 75 early fragments were searched again, about three times as hard and from another seed. In rev-vdW-DF2 that found a state over 0.1 eV lower (3% of a mean formation energy) in 6 of them, by at most 0.8 eV. The larger ones among them had had about 50 to 65 starts on PET-MAD, where later ones have 112."], "first_starts_that_became_something_else_on_PET-MAD": {"cyclo[CCCH2]*": 3}, "formation_energy_eV": {"reaction": "3 CH4(g) → CH2CC* + 5 H2(g)", "rev-vdW-DF2": 5.03, "r²SCAN+rVV10": 5.15, "optB88-vdW": 5.03, "RPBE": 6.01, "range": "0.98 eV, 18% of their mean size (0.12 eV without RPBE)", "signs": "agree"}, "in_rev-vdW-DF2": {"bonded": "C to 3 Cu; C to 2 Cu; C to 1 Cu", "bonds_to_the_slab_Å": {"C1–Cu(s)": [1.92, 2.08, 2.09], "C2–Cu(s)": [2.28, 2.3], "C3–Cu(s)": [2.09]}, "own_bonds_Å": {"C1–C2": 1.29, "C2–C3": 1.41, "C3–H4": 1.09, "C3–H5": 1.09}, "bader_charge_e": -0.7, "bader_charges_e": {"C1": -0.32, "C2": -0.42, "C3": -0.09, "H4": 0.06, "H5": 0.06}, "work_function_eV": {"clean": 5.02, "with_it": 4.77}, "d_band_centre_of_the_bonded_atoms_when_clean_eV": -2.44, "largest_move_of_a_slab_atom_Å": 0.17, "wavenumbers_cm-1": "106 202 239 286 326 340 455 565 822 1002 1007 1390 1785 3001 3071", "poses_and_their_eV_above_it_on_the_structures_mesh": [["C to 3 Cu; C to 2 Cu; C to 1 Cu", 0.0], ["C to 3 Cu", 0.17]], "structure_Å": "C1 0.00 0.00 1.37; C2 0.03 -1.22 1.77; C3 0.04 -2.57 2.19; H4 -0.86 -2.94 2.68; H5 0.97 -2.93 2.64; Cu(s) -1.37 -0.77 0.00; Cu(s) 0.01 1.47 0.14; Cu(s) 1.38 -0.76 -0.01; Cu(s) 0.00 -3.05 0.16"}, "run_times": ["a search for a fragment's poses with the learned potential PET-MAD (69 atoms): 224 s on 16 vCPUs (Intel Xeon).", "relaxations with a learned potential, and not DFT (69 atoms): 17 s on one shared H100.", "rev-vdW-DF2 relaxation of a slab, 4 runs (64 to 69 atoms): 33 to 232 s each on 16 vCPUs (AMD EPYC, Intel Xeon).", "rev-vdW-DF2 single point on a slab, with a search for lower electronic states, 3 runs (64 to 69 atoms): 22 to 446 s each on 16 vCPUs (AMD EPYC).", "r²SCAN+rVV10 single point on a slab, with a search for lower electronic states, 2 runs (64 to 69 atoms): 203 to 210 s each on 16 vCPUs (AMD EPYC).", "optB88-vdW single point on a slab, with a search for lower electronic states, 2 runs (64 to 69 atoms): 73 to 126 s each on 16 vCPUs (Intel Xeon).", "RPBE single point on a slab, with a search for lower electronic states, 2 runs (64 to 69 atoms): 50 to 53 s each on 16 vCPUs (AMD EPYC).", "rev-vdW-DF2 force constants of an adsorbate by finite differences in the DFT code (69 atoms): 838 s on 16 vCPUs (Intel Xeon)."]}